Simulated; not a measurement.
{"formula": "Rb2HgPaCl6", "space_group": "R3", "property": "refractive index and optical absorption", "method": {"name": "r²SCAN+rVV10 by independent particles, moved to HSE06's gap, without excitons, local fields, phonons or spin–orbit coupling", "program": "dft", "known_error": "We have no test on magnets, and in our tests on 54 other crystals with direct gaps over 1.2 eV, it missed the refractive index measured below the gap by 3% on average."}, "notes": ["Spin–orbit coupling, which is left out, splits a partly filled f shell, and may change the gap and this spectrum markedly.", "The onsets share the error of HSE06's gap. We have no test on such magnets, and in our tests on four magnetic dioxides of actinides HSE06 missed the measured gap by 0.3 eV on average.", "Coordinates of k are in the reciprocal axes of the conventional cell.", "The remaining notes are on the crystal's structure and ground state.", "Few compounds of Pa have been made, so a missing competing phase is likelier than usual.", "A partly filled 5f shell has several states in r²SCAN, and a calculation can end in one that is up to 0.1 eV per atom above the lowest, with another gap and another ranking of the magnetic orders.", "r²SCAN puts the filled 5f levels of protactinium too high and the empty ones too low, so the real gap may be much wider than r²SCAN's, as it was by 1.5 to 2 eV in our tests of three dioxides.", "With spin–orbit coupling a gap in r²SCAN+rVV10 is usually too narrow, so it needn't be nearer the real one than the gap without.", "r²SCAN+rVV10 can choose the wrong magnetic order, or give one to a crystal that really has none."], "caution": "Some of these results are doubtful; see the notes after them.", "structure": {"cell": {"a": 8.037, "c": 21.002}, "sites": [["Rb", "3a", 0, 0, 0], ["Rb", "3a", 0, 0, 0.4706], ["Hg", "3a", 0, 0, 0.1805], ["Pa", "3a", 0, 0, 0.6706], ["Cl", "9b", 0.02, 0.7469, 0.5948], ["Cl", "9b", 0.0581, 0.3934, 0.4076]], "relaxed_in": "r²SCAN+rVV10", "starting_structure": "a calculated one from the Alexandria database"}, "values": {"refractive_index_at_long_wavelengths": 1.59, "electronic_permittivity": 2.54, "refractive_index_at_589_nm": 1.61, "refractive_index_at_589_nm_by_polarisation": {"across c": 1.61, "along c": 1.62}, "birefringence_at_long_wavelengths": 0.002, "birefringence_at_589_nm": 0.003, "abbe_number": 40, "onset_of_direct_absorption_at_1_per_μm_eV": 4.81, "onset_above_band_gap_eV": 1.36, "onset_of_direct_absorption_at_10_per_μm_eV": 5.28, "direct_absorption_at_589_nm_per_μm": 0, "efficiency_of_an_ideal_solar_cell_0.5_μm_thick_by_direct_absorption_percent": 0.1}, "ground_state": {"method": "r²SCAN+rVV10", "program": "dft", "energy_above_hull_meV_per_atom": 100, "magnetic_order": "ferromagnetic", "kind_of_order_is_decided_in_this_method": false}, "notes_on_the_results": {"notes": ["Every transition is moved up by 2.10 eV, which makes the least direct gap 3.45 eV, as in HSE06. That is also its band gap.", "The transition across r²SCAN+rVV10's least direct gap, at the zone-boundary point k = (0, 0.5, 1), is forbidden or nearly so: its Kane energy 2|p|²/m is under 0.01 eV. No transition at that point up to 3.0 eV higher has a mean Kane energy of 1 eV.", "Direct absorption that is under 1 per μm, but can still matter in a thick piece, begins at the least direct gap of 3.45 eV.", "The polarisations' onsets lie close together: their spread, from where one reaches 1 per μm to where all do, is 0.04 eV.", "Up to 10 eV, the mean ε₂, smoothed by 0.1 eV, has 5 peaks, of which the lowest in energy and the most prominent are 0.38 at 5.3 eV, 2.5 at 7.2 eV, 2.4 at 8.0 eV and 4.0 at 9.1 eV.", "The shift exceeds the gap that it corrects, so the strength of the absorption near the edge is uncertain. Where that absorption is strong, the index is uncertain too, even at long wavelengths. In a magnet one shift for all transitions is crude, and those within an ion's own shell, which colour many such crystals, are missing. With Pa, spin–orbit coupling could lower the edge by anything from almost nothing to about 1.2 eV, and no value from this spectrum is corrected for that. If p, d or f levels of Hg and Pa form a band edge, spin–orbit coupling mixes them, which can brighten a weak or forbidden transition, though not one that parity forbids. r²SCAN+rVV10 misplaces the f levels of Pa, so the transitions from or to them are unreliable.", "The remaining notes are on the crystal's structure and ground state.", "The ground state's moments on protactinium are the spins alone, without the orbital moments that spin–orbit coupling brings. The real moments on protactinium, and their order, may be quite different, or they may vanish.", "The magnetic order is undecided, since the lowest states are too close to rank with confidence. The spins lie 8.0 Å or more apart and hardly couple, so they would be paramagnetic at all but the lowest temperatures."]}, "run_times": {"this_property": ["HSE06 single point with band energies, 2 runs (10 atoms, 25 k-points, bands at 3 k-points, spin-polarised): 2.1 to 2.8 min each on 16 vCPUs (Intel Xeon).", "PBEsol+U single point, 2 runs (10 atoms, 2×2×2 k-mesh, spin-polarised): 17 to 21 s each on 4 vCPUs (Intel Xeon).", "PBEsol+U search for the lowest filling of the orbitals (10 atoms, 2×2×2 k-mesh, spin-polarised, light settings): 15 s on 4 vCPUs (Intel Xeon).", "r²SCAN+rVV10 single point with independent-particle optics, 2 runs (10 atoms, 100 k-points, spin-polarised): 37 s (1 k-point for the optics, 30 empty bands) and 4.5 min (78 empty bands, k·p interpolation between the k-points) on 16 vCPUs (Intel Xeon).", "Together these used 2.7 vCPU-hours."]}}